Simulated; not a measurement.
{"formula": "Zr2W4Zn3C3", "space_group": "C2/c", "property": "plasma frequency and Fermi velocity", "method": {"name": "r²SCAN", "program": "The DFT code and BoltzTraP2 26.3.1", "known_error": "In our tests on 28 metals, its plasma frequencies missed the measured ones by 13% in the median and were mostly too high, most of all in the magnets Fe and FeSn, at 1.7 and 2.6 times the measured."}, "notes": ["BoltzTraP2 interpolated the bands from 1214 irreducible k-points. The sums over the Fermi surface are at 300 K, without spin–orbit coupling. The plasma frequency is Drude's, unscreened. All electrons are taken to have one mean free path λ, which isn't calculated. Correlations that make electrons heavier are left out."], "values": {"plasma_frequency_eV": 2.57, "rms_fermi_velocity_1e5_m_per_s": 3.06, "resistivity_times_mean_free_path_1e-16_ohm_m2": 24.5, "lowest_plasma_frequency_eV": 2.13, "highest_plasma_frequency_eV": 2.81, "resistivity_times_mean_free_path_along_best_axis_1e-16_ohm_m2": 21.2, "resistivity_times_mean_free_path_along_worst_axis_1e-16_ohm_m2": 32.5}, "structure": {"cell": {"a": 9.251, "b": 5.355, "c": 13.853, "beta": 103.25}, "sites": [["Zr", "8f", 0.0422, 0.0815, 0.8863], ["W", "8f", 0.1105, 0.4079, 0.0799], ["W", "8f", 0.2273, 0.4207, 0.42], ["Zn", "4e", 0, 0.4282, 0.25], ["Zn", "8f", 0.2444, 0.1583, 0.2513], ["C", "4c", 0.25, 0.25, 0], ["C", "8f", 0.0828, 0.2477, 0.4999]], "relaxed_in": "r²SCAN", "starting_structure": "a calculated one from the Open Quantum Materials Database"}, "ground_state": {"method": "r²SCAN", "program": "dft", "energy_above_hull_meV_per_atom": 74, "magnetic_order": "none"}, "notes_on_the_results": {"notes": ["The plasma frequency is 2.81 eV along b, 2.72 at 11° from a and 2.13 at 11° from the normal to the ab plane, with a root mean square of 2.57. On their own k-mesh, these sums have 0.38 states per eV and atom at the Fermi level.", "The resistivity times λ is 21.2 × 10⁻¹⁶ Ω m² along b, 22.6 at 17° from a and 32.5 at 17° from the normal to the ab plane, with a harmonic mean of 24.5."]}, "run_times": {"this_property": ["r²SCAN single point with band energies, 7 runs (24 atoms, 144 k-points): from 35 s (bands at 70 k-points) to 2.5 min (bands at 1,214 k-points) on 16 vCPUs, summing to 9.3 min.", "BoltzTraP2, band interpolation and Boltzmann transport, 4 runs (24 atoms, 8 bands): from 2 s (164 irreducible k-points) to 5 s (1,214 irreducible k-points) on 4 vCPUs (AMD EPYC), summing to 12 s.", "Together these used 2.5 vCPU-hours."]}}